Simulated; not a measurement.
{"material": "amorphous SiO₂/largely crystalline HfO₂ with an oxide layer of 50% Ca and 50% Sm", "family": "dipole layers between amorphous silica and largely crystalline hafnia", "design": {"dopant": "Sm", "codopant": "Ca", "share": 50}, "added_cations_1e14_per_cm2": {"Ca": 3.63, "Sm": 3.63}, "method": "Learned potentials made this structure. NEP89 quenched the two films, and PET-MAD relaxed them, and then, with every mass set to 25 u, melted the middle of the stack at 5000 K, held it at 3200 K for 4.5 ps, cooled it to 1400 K in 9 ps and then to 100 K, and relaxed it. r²SCAN in our DFT code at 500 eV (PAW, Γ point, dipole correction) then relaxed it for up to 12 steps, towards 0.12 eV/Å. Atoms tagged 0 stayed where the potentials put them, and those tagged 2 moved as one body. The undoped stacks' and crystalline oxides' values were calculated beforehand in our DFT code, with the same PAW files. A threshold shift is the vacuum step of a blank, which is the same stack with a layer of HfO₂, less this stack's. The learned potential is poor for open 4f shells, so it melted Y in place of Sm, and only the DFT relaxation tells the two apart. There Sm is trivalent, with its 4f electrons held in the core, so their levels are left out of the gap.", "check_against_measurements": "This method missed its check: for six elements, differences between mean shifts were 0.32 V off, where 0.25 was allowed and predicting no change gives 0.44. That supports a large change's direction, and not its size. The other quantities are unchecked. No measured shift was compared for Ca. No measured shift was compared for Sm.", "limits": "There is no silicon channel, gate metal or fixed charge, and the layer was put at the interface by hand. The potentials have no explicit long-range electrostatics. PET-MAD's energies favour large dipoles more than r²SCAN's do, so it probably exaggerates differences between layers. The slab's free faces can set its gap. The melt's height is fixed by an assumed volume for each oxide, which the added thickness mostly repeats.", "note": "This is one small glass. Its step scatters from glass to glass by 0.6 to 1.2 V, depending on the layer, so only the mean of many is a prediction. A state's shares are as our DFT code divides it among the atoms, and another division would give other shares.", "caution": "Some of these results are doubtful; see the notes after them.", "zero_of_the_shifts": "The blank only adds HfO₂ to HfO₂, which should shift nothing, yet its vacuum step lies 0.26 ± 0.05 V from that of the stack with no layer, for an unknown cause. So the zero of these shifts is unsure by about that much, and those from the blank were mostly more negative than the measured ones.", "threshold_shift_of_all_cells_V": {"mean": -0.645, "standard_error": 0.078, "cells": 128, "mean_from_the_stack_with_no_layer": -0.38}, "r2SCAN": {"vacuum_step_hafnia_less_silica_eV": 0.35, "slab_gap_eV": 4.24, "highest_filled_state_shares": {"Si": 0.0, "O": 0.95, "Hf": 0.05, "Ca": 0.0, "Sm": 0.0}, "lowest_empty_state_shares": {"Si": 0.03, "O": 0.53, "Hf": 0.34, "Ca": 0.05, "Sm": 0.05}, "threshold_shift_V": -0.747, "largest_force_left_eV_per_angstrom": 0.104, "dopants": {"Ca": {"effective_coordination_number": 5.23, "oxygen_bond_angstrom": 2.361, "share_of_its_oxygens_on_Si": 0.57, "share_of_its_oxygens_on_Hf": 0.61}, "Sm": {"effective_coordination_number": 5.55, "oxygen_bond_angstrom": 2.325, "share_of_its_oxygens_on_Si": 0.65, "share_of_its_oxygens_on_Hf": 0.6}}, "Si_O_Si_bridges": 39, "oxygens_on_one_Si": 18, "O_O_bonds": 0}, "structure_from_the_learned_potentials": {"cell_angstrom": [10.5, 10.5, 30.0], "elements": "Si O O Si Si Si Si O O Si Si O Si O O O O O O Si O O Si O O O O Si O Si O Si O O O O O O Si O O O Si O Si O Si Si O Si O Si Si O O Si O O O O O O O Si O Si O O O O O O O O O O Hf O O O O O O Hf Hf O Hf Hf Hf Hf O Hf O O Hf Hf Hf O O O O O O Hf Hf O O O O O O O Hf O O Hf O O O O O Hf O Hf O O O O O O O Hf O Hf O Hf Hf O O O Hf O Hf Hf Ca Ca O Sm O Ca O O Ca Sm Sm O O O O O Sm O", "tags": "111001111100101010001101100110101000101010111000011100101001101101110101111211211211111112111211211121221121112122111221211122121221121121112211111111111111111111", "positions_angstrom": [[0.337, 0.892, 13.03], [4.778, 4.784, 10.575], [3.161, 8.735, 11.921], [3.596, 3.694, 6.643], [5.059, 10.08, 8.463], [8.778, 4.335, 11.85], [8.001, 9.258, 19.429], [9.493, 0.222, 12.293], [10.11, 5.667, 14.915], [1.674, 8.747, 12.711], [6.963, 6.134, 8.23], [6.933, 4.547, 8.521], [9.727, 9.547, 11.091], [4.485, 0.013, 5.252], [7.93, 3.358, 10.843], [4.47, 0.942, 7.767], [1.125, 1.748, 11.884], [0.477, 1.61, 7.91], [4.698, 9.013, 7.315], [1.615, 8.083, 7.102], [4.665, 4.939, 13.871], [10.38, 5.902, 9.348], [4.222, 6.594, 6.596], [10.383, 4.318, 11.427], [8.328, 5.864, 11.576], [10.227, 4.294, 7.252], [6.672, 10.283, 8.629], [4.277, 9.933, 11.52], [3.063, 3.194, 12.89], [5.058, 1.201, 6.249], [8.614, 3.656, 13.298], [3.952, 9.093, 5.851], [9.913, 10.38, 9.722], [4.401, 7.62, 5.315], [2.312, 8.982, 5.892], [0.42, 6.954, 7.029], [9.875, 8.056, 15.784], [8.428, 6.353, 7.528], [4.409, 3.496, 9.728], [5.656, 6.439, 7.338], [0.596, 8.779, 11.479], [4.059, 3.789, 8.19], [2.712, 2.074, 11.755], [3.218, 2.584, 10.343], [7.164, 3.217, 9.406], [4.502, 2.638, 5.799], [7.608, 0.792, 7.73], [0.862, 3.185, 7.727], [8.03, 2.126, 8.602], [7.524, 7.193, 11.071], [1.335, 10.159, 13.533], [0.878, 4.936, 10.216], [9.959, 5.845, 7.768], [2.048, 3.235, 6.627], [8.48, 8.532, 11.121], [10.395, 0.1, 8.164], [7.012, 7.043, 9.54], [1.39, 3.783, 9.154], [3.802, 5.15, 5.994], [4.392, 9.78, 9.899], [3.502, 0.733, 12.056], [8.996, 0.065, 7.301], [8.079, 6.151, 16.355], [4.298, 3.38, 13.978], [0.916, 9.347, 7.902], [8.942, 6.834, 15.157], [5.75, 2.523, 9.788], [6.17, 7.36, 11.894], [6.688, 1.162, 6.414], [2.027, 5.634, 11.106], [2.917, 7.122, 7.51], [8.077, 7.483, 14.007], [1.35, 3.711, 20.203], [9.582, 2.423, 19.584], [4.163, 2.72, 20.432], [6.801, 0.262, 24.748], [8.211, 6.085, 18.308], [8.327, 1.702, 16.464], [8.731, 6.039, 23.107], [1.513, 5.498, 17.848], [7.59, 0.083, 18.54], [9.995, 3.998, 22.366], [6.4, 5.717, 18.979], [5.453, 1.36, 15.875], [1.201, 7.053, 15.983], [9.817, 5.586, 19.591], [0.122, 3.956, 18.637], [5.251, 7.058, 20.176], [0.239, 2.296, 21.329], [5.329, 5.839, 23.617], [6.567, 2.89, 19.864], [5.711, 2.169, 21.764], [3.986, 7.792, 18.767], [3.642, 9.43, 23.575], [2.62, 4.083, 16.696], [10.324, 5.949, 21.748], [7.668, 7.617, 22.401], [2.283, 5.407, 15.202], [0.74, 3.158, 16.798], [6.797, 0.023, 15.071], [6.713, 4.84, 24.591], [1.175, 7.981, 17.863], [0.433, 7.54, 22.871], [5.561, 9.881, 23.557], [0.789, 9.781, 18.83], [6.841, 8.512, 20.37], [7.475, 2.705, 22.658], [3.744, 7.541, 21.346], [3.825, 5.353, 19.902], [2.984, 7.775, 16.031], [2.053, 2.502, 22.492], [8.748, 4.071, 17.736], [2.805, 0.574, 22.32], [6.127, 7.909, 23.727], [6.222, 6.23, 21.792], [3.608, 1.075, 19.129], [1.214, 8.227, 20.348], [6.447, 0.294, 21.94], [4.687, 4.126, 22.594], [3.354, 2.891, 18.138], [3.575, 6.57, 24.119], [2.988, 4.092, 21.533], [10.424, 10.483, 17.223], [7.78, 2.197, 18.375], [8.61, 9.296, 23.019], [9.954, 0.83, 22.462], [5.082, 0.684, 17.88], [8.966, 2.426, 24.697], [1.401, 0.78, 20.357], [1.902, 5.665, 22.085], [4.522, 1.316, 23.144], [5.079, 3.965, 18.74], [9.433, 9.825, 20.02], [8.243, 0.955, 23.578], [8.322, 8.163, 18.246], [10.268, 9.22, 21.851], [8.368, 4.082, 23.792], [4.33, 5.118, 17.097], [9.158, 7.522, 21.059], [3.964, 0.088, 20.794], [2.525, 7.698, 22.875], [1.52, 9.629, 22.623], [4.394, 6.467, 15.44], [2.3, 6.944, 19.265], [7.085, 1.419, 12.616], [4.348, 9.18, 17.058], [1.433, 7.51, 13.696], [9.335, 3.329, 15.46], [5.716, 10.06, 12.224], [1.162, 5.265, 13.221], [0.043, 1.724, 14.36], [3.977, 0.225, 15.445], [1.766, 0.74, 15.856], [6.205, 8.581, 13.909], [4.208, 6.329, 11.913], [5.59, 2.401, 13.93], [3.63, 2.866, 15.387], [5.762, 7.752, 15.977], [2.468, 10.449, 17.956], [4.392, 7.444, 13.739], [8.521, 9.916, 16.484], [6.146, 2.989, 17.283]]}, "structure_after_r2SCAN": {"cell_angstrom": [10.5, 10.5, 30.0], "elements": "Si O O Si Si Si Si O O Si Si O Si O O O O O O Si O O Si O O O O Si O Si O Si O O O O O O Si O O O Si O Si O Si Si O Si O Si Si O O Si O O O O O O O Si O Si O O O O O O O O O O Hf O O O O O O Hf Hf O Hf Hf Hf Hf O Hf O O Hf Hf Hf O O O O O O Hf Hf O O O O O O O Hf O O Hf O O O O O Hf O Hf O O O O O O O Hf O Hf O Hf Hf O O O Hf O Hf Hf Ca Ca O Sm O Ca O O Ca Sm Sm O O O O O Sm O", "tags": "111001111100101010001101100110101000101010111000011100101001101101110101111211211211111112111211211121221121112122111221211122121221121121112211111111111111111111", "positions_angstrom": [[0.343, 0.899, 13.032], [4.836, 4.749, 10.572], [3.187, 8.818, 11.928], [3.596, 3.694, 6.643], [5.059, 10.08, 8.463], [8.765, 4.354, 11.822], [8.036, 9.262, 19.446], [9.512, 0.219, 12.288], [10.176, 5.702, 14.872], [1.701, 8.775, 12.699], [6.963, 6.134, 8.23], [6.933, 4.547, 8.521], [9.754, 9.559, 11.085], [4.485, 0.013, 5.252], [7.922, 3.382, 10.816], [4.47, 0.942, 7.767], [1.121, 1.778, 11.896], [0.477, 1.61, 7.91], [4.698, 9.013, 7.315], [1.615, 8.083, 7.102], [4.704, 4.994, 13.874], [10.367, 5.903, 9.343], [4.222, 6.594, 6.596], [10.37, 4.323, 11.412], [8.324, 5.885, 11.557], [10.227, 4.294, 7.252], [6.672, 10.283, 8.629], [4.283, 10.019, 11.502], [3.047, 3.273, 12.88], [5.058, 1.201, 6.249], [8.578, 3.679, 13.262], [3.952, 9.093, 5.851], [9.932, 10.401, 9.722], [4.401, 7.62, 5.315], [2.312, 8.982, 5.892], [0.42, 6.954, 7.029], [9.976, 8.058, 15.792], [8.428, 6.353, 7.528], [4.418, 3.482, 9.724], [5.656, 6.439, 7.338], [0.629, 8.8, 11.459], [4.059, 3.789, 8.19], [2.701, 2.126, 11.765], [3.206, 2.602, 10.34], [7.15, 3.212, 9.399], [4.502, 2.638, 5.799], [7.608, 0.792, 7.73], [0.862, 3.185, 7.727], [8.03, 2.126, 8.602], [7.541, 7.218, 11.049], [1.344, 10.172, 13.527], [0.861, 4.934, 10.206], [9.959, 5.845, 7.768], [2.048, 3.235, 6.627], [8.518, 8.536, 11.079], [10.395, 0.1, 8.164], [7.004, 7.056, 9.526], [1.39, 3.783, 9.154], [3.802, 5.15, 5.994], [4.357, 9.806, 9.882], [3.508, 0.801, 12.081], [8.996, 0.065, 7.301], [8.17, 6.154, 16.338], [4.306, 3.446, 13.954], [0.916, 9.347, 7.902], [9.027, 6.864, 15.147], [5.742, 2.495, 9.75], [6.201, 7.43, 11.874], [6.688, 1.162, 6.414], [2.004, 5.649, 11.072], [2.917, 7.122, 7.51], [8.167, 7.555, 14.018], [1.395, 3.726, 20.198], [9.62, 2.43, 19.59], [4.202, 2.752, 20.418], [6.84, 0.275, 24.743], [8.259, 6.09, 18.311], [8.35, 1.706, 16.529], [8.77, 6.051, 23.103], [1.557, 5.525, 17.845], [7.609, 0.092, 18.585], [10.034, 4.011, 22.362], [6.448, 5.737, 18.977], [5.428, 1.446, 15.859], [1.272, 7.051, 16.026], [9.87, 5.603, 19.585], [0.167, 3.96, 18.644], [5.292, 7.069, 20.175], [0.274, 2.315, 21.344], [5.367, 5.851, 23.613], [6.61, 2.931, 19.875], [5.741, 2.186, 21.764], [4.021, 7.796, 18.755], [3.68, 9.442, 23.571], [2.666, 4.125, 16.704], [10.355, 5.964, 21.756], [7.706, 7.629, 22.397], [2.342, 5.434, 15.195], [0.802, 3.17, 16.807], [6.831, 0.222, 14.956], [6.752, 4.852, 24.587], [1.24, 7.999, 17.884], [0.472, 7.552, 22.867], [5.6, 9.894, 23.553], [0.834, 9.796, 18.834], [6.876, 8.523, 20.382], [7.514, 2.718, 22.654], [3.757, 7.564, 21.314], [3.872, 5.373, 19.908], [3.03, 7.815, 16.027], [2.092, 2.514, 22.488], [8.786, 4.092, 17.768], [2.844, 0.586, 22.316], [6.165, 7.922, 23.723], [6.246, 6.251, 21.784], [3.638, 1.113, 19.12], [1.253, 8.265, 20.355], [6.485, 0.307, 21.936], [4.726, 4.138, 22.59], [3.407, 2.918, 18.118], [3.613, 6.582, 24.115], [3.03, 4.104, 21.534], [10.466, 10.491, 17.229], [7.815, 2.203, 18.41], [8.648, 9.308, 23.014], [9.992, 0.843, 22.458], [5.12, 0.73, 17.865], [9.004, 2.438, 24.692], [1.448, 0.805, 20.352], [1.94, 5.677, 22.081], [4.56, 1.328, 23.14], [5.13, 3.998, 18.738], [9.472, 9.825, 20.023], [8.282, 0.967, 23.574], [8.36, 8.163, 18.262], [10.31, 9.237, 21.86], [8.406, 4.094, 23.788], [4.375, 5.161, 17.096], [9.197, 7.529, 21.058], [4.027, 0.145, 20.787], [2.563, 7.71, 22.871], [1.558, 9.641, 22.619], [4.457, 6.521, 15.455], [2.348, 6.962, 19.306], [7.139, 1.446, 12.724], [4.367, 9.226, 17.084], [1.506, 7.511, 13.645], [9.316, 3.397, 15.476], [5.74, 10.162, 12.139], [1.193, 5.285, 13.218], [0.023, 1.708, 14.362], [3.993, 0.258, 15.445], [1.764, 0.782, 15.891], [6.244, 8.687, 13.887], [4.187, 6.38, 11.883], [5.581, 2.466, 13.877], [3.672, 2.916, 15.373], [5.821, 7.821, 16.008], [2.502, 10.475, 17.956], [4.414, 7.507, 13.764], [8.511, 9.897, 16.458], [6.19, 3.033, 17.275]]}, "notes_on_the_results": {"known_limit": "Where our DFT code holds a lanthanide's 4f shell in the core, it uses pslibrary's PAW files with an added f projector. That projector was set by agreement with VASP, so a repeat in VASP isn't wholly independent. "}, "run_times": ["melt and quench of 2 cells with the learned potential PET-MAD, 64 runs (162 atoms): 2,143 to 5,808 s each on 4 vCPUs (AMD EPYC, Intel Xeon).", "r²SCAN relaxation in our DFT code, 128 runs (162 atoms): 126 to 911 s each on 16 vCPUs (AMD EPYC, Intel Xeon).", "HSE06 single point in our DFT code, 4 runs (162 atoms): 661 to 1,191 s each on 16 vCPUs (AMD EPYC, Intel Xeon)."]}